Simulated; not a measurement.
{"formula": "Ti2Se3", "space_group": "P-31c", "property": "orbital make-up of the electronic states", "method": {"name": "r²SCAN, with Löwdin's projections of the states", "program": "our DFT code", "known_error": "In our tests on 61 crystals, our DFT code and VASP agreed within 0.05 eV on a centre and 1 point on a share nine times in ten, but another choice of orbitals often changes a share by 10 to 60% of itself, and typically moves a centre by 0.1 eV, or by 0.3 for an early metal's d and 0.7 for a metal's p."}, "notes": ["Our DFT code projects the states on free atoms' orbitals, made orthogonal by Löwdin's method, and our own script averages over energy, so counts and shares are approximate.", "A shell's centre is the mean energy of the middle 80% of its filled states, over all its element's atoms, and its marks are the means around their 10% and 90% points. Its count includes its share of the bonds, so a formally empty shell has one too.", "Energies are from the Fermi level, and states are counted down to −17 eV. A shell may have gaps between its marks, so its centre is a mean and needn't be a level. Weight in a distant band can pull a mark far out, and the centre too.", "Densities of states are of both spins, and are converged to about 5%, except beside narrow peaks and in dips. Those at the Fermi level are averaged over about 0.1 eV, so beside a steep edge they take in its tail.", "The rest of the states lies in shells that aren't named, such as most elements' outer s, or in no orbital, as between the atoms. Most metals' empty p shells aren't projected on, so their neighbours' counts and shares take in part of that weight.", "These states are calculated without spin–orbit coupling, which would split Se 4p.", "The remaining notes are on the crystal's structure and ground state.", "Without a U, r²SCAN can turn an insulating sulfide or selenide with moments into a metal, as r²SCAN did GaV₄S₈ in our tests, though most such metals had no gap in HSE06 either.", "r²SCAN can give a metal moments that are too large, or that the real one lacks, and can choose the wrong order."], "caution": "The crystal's structure or ground state is in some doubt; see the notes after the results.", "values": {"filled_shells": {"Ti 3d": {"electrons_per_atom": 2.8, "centre_eV": -2.75, "lower_mark_eV": -7.0, "upper_mark_eV": -0.3}, "Se 4p": {"electrons_per_atom": 4.6, "centre_eV": -3.86, "lower_mark_eV": -5.6, "upper_mark_eV": -2.2}}, "states_at_the_fermi_level_per_eV_per_atom": 0.32, "mean_states_per_eV_per_atom_in_ranges_from_the_fermi_level": {"−1.5 to 0 eV": 0.29, "−0.3 to 0 eV": 0.44, "0 to 0.3 eV": 0.63, "0 to 1.5 eV": 1.1}, "shares_at_the_fermi_level_percent": {"Ti 3d": 87, "Se 4p": 9, "the rest": 4}, "states_at_the_fermi_level_per_eV_per_atom_of_its_element": {"Ti 3d": 0.7, "Se 4p": 0.048}}, "structure": {"cell": {"a": 6.291, "c": 11.982}, "sites": [["Ti", "2b", 0, 0, 0], ["Ti", "2c", "1/3", "2/3", 0.25], ["Ti", "4f", "1/3", "2/3", 0.0052], ["Se", "12i", 0.004, 0.334, 0.6272]], "relaxed_in": "r²SCAN", "starting_structure": "a calculated one from the Materials Project"}, "ground_state": {"method": "r²SCAN", "program": "our DFT code", "energy_above_hull_meV_per_atom": 2, "magnetic_order": "antiferromagnetic"}, "notes_on_the_results": {"notes": ["Within 1.5 eV of the Fermi level the density of states, per eV and atom and averaged over about 0.1 eV, is highest (1.65) at +0.80 eV. Within 1.5 eV of the Fermi level it is lowest (0.035) at −1.10 eV.", "The remaining notes are on the crystal's structure and ground state.", "In its magnetic order, a distortion shifts atoms by up to 0.07 Å, which is averaged out in the structure that is given."]}, "run_times": {"this_property": ["Our DFT code, r²SCAN single point with density of states (40 atoms, 72 k-points, 396-point k-mesh for the density of states, spin-polarised): 12 min on 16 vCPUs (Intel Xeon)."]}}